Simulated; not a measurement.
{"formula": "Mn2(CO3)3", "space_group": "P-1", "property": "electric field gradients and quadrupole couplings", "method": {"name": "r²SCAN+U (U = 1.7 eV on Mn)", "program": "dft", "known_error": "In our tests on 74 crystals, none a known magnet or with a U, 83 quadrupole couplings lay typically 10% from the measured ones, but small ones can be far off, and in four salts with nearly degenerate d orbitals Fe's Mössbauer splittings were mostly 1.6 to 3 times too large."}, "notes": ["The gradients are for atoms at rest. Vzz is the tensor's principal value of largest size. A coupling is the size of eQVzz/h, for the isotope's tabulated quadrupole moment Q (Stone, IAEA, INDC(NDS)-0833, 2021). A site's number counts its element's sites in the structure's order.", "The gradients are those of the magnetic state, whose order, uneven filling of the orbitals or slight distortion can give a site a gradient or an asymmetry that the structure's symmetry forbids. Where it makes a site's atoms differ, the largest is given. An NQR line leaves out the hyperfine field of that order, which would split it.", "The remaining notes are on the crystal's structure and ground state.", "In our tests on oxides, the gap in r²SCAN with a U missed measured ones by 0.5 eV on average, and was about as often too wide as too narrow.", "r²SCAN+U can choose the wrong magnetic order, or give one to a crystal that really has none."], "caution": "Some of these results are doubtful; see the notes after them.", "structure": {"cell": {"a": 7.262, "b": 7.89, "c": 7.868, "alpha": 60.18, "beta": 84.7, "gamma": 89.64}, "sites": [["Mn", "2i", 0.0392, 0.174, 0.1612], ["Mn", "2i", 0.4603, 0.1697, 0.1677], ["C", "2i", 0.2403, 0.0774, 0.8731], ["C", "2i", 0.2539, 0.5388, 0.0861], ["C", "2i", 0.2559, 0.868, 0.5437], ["O", "2i", 0.0891, 0.8132, 0.6279], ["O", "2i", 0.0932, 0.0511, 0.812], ["O", "2i", 0.1048, 0.6225, 0.0562], ["O", "2i", 0.2333, 0.1621, 0.9791], ["O", "2i", 0.2515, 0.3482, 0.1579], ["O", "2i", 0.2648, 0.9859, 0.3538], ["O", "2i", 0.3979, 0.8079, 0.6302], ["O", "2i", 0.4009, 0.0396, 0.8267], ["O", "2i", 0.4129, 0.6215, 0.0623]], "relaxed_in": "r²SCAN+U (U = 1.7 eV on Mn)", "starting_structure": "a calculated one from the Alexandria database"}, "values": {"sites": {"Mn1": {"Vzz_1e21_V_per_m2": -4.38, "asymmetry": 0.64, "Vzz_axis": "towards a neighbouring O", "isotope": "55Mn", "quadrupole_coupling_size_MHz": 34.9, "highest_NQR_line_MHz": 9.81}, "Mn2": {"Vzz_1e21_V_per_m2": -4.33, "asymmetry": 0.51, "Vzz_axis": "towards a neighbouring O", "isotope": "55Mn", "quadrupole_coupling_size_MHz": 34.6, "highest_NQR_line_MHz": 9.91}, "C1": {"Vzz_1e21_V_per_m2": 2.67, "asymmetry": 0.19}, "C2": {"Vzz_1e21_V_per_m2": 2.63, "asymmetry": 0.48}, "C3": {"Vzz_1e21_V_per_m2": 2.65, "asymmetry": 0.37}, "O1": {"Vzz_1e21_V_per_m2": 13.2, "asymmetry": 0.89, "isotope": "17O", "quadrupole_coupling_size_MHz": 8.15, "highest_NQR_line_MHz": 2.2}, "O2": {"Vzz_1e21_V_per_m2": 12.9, "asymmetry": 1.0, "isotope": "17O", "quadrupole_coupling_size_MHz": 8.01, "highest_NQR_line_MHz": 2.12}, "O3": {"Vzz_1e21_V_per_m2": -13.1, "asymmetry": 0.84, "isotope": "17O", "quadrupole_coupling_size_MHz": 8.14, "highest_NQR_line_MHz": 2.21}, "O4": {"Vzz_1e21_V_per_m2": 12.2, "asymmetry": 0.23, "isotope": "17O", "quadrupole_coupling_size_MHz": 7.56, "highest_NQR_line_MHz": 2.25}, "O5": {"Vzz_1e21_V_per_m2": 11.7, "asymmetry": 0.33, "isotope": "17O", "quadrupole_coupling_size_MHz": 7.21, "highest_NQR_line_MHz": 2.12}, "O6": {"Vzz_1e21_V_per_m2": 12.0, "asymmetry": 0.29, "isotope": "17O", "quadrupole_coupling_size_MHz": 7.46, "highest_NQR_line_MHz": 2.2}, "O7": {"Vzz_1e21_V_per_m2": -13.4, "asymmetry": 0.82, "isotope": "17O", "quadrupole_coupling_size_MHz": 8.27, "highest_NQR_line_MHz": 2.25}, "O8": {"Vzz_1e21_V_per_m2": 13.2, "asymmetry": 0.91, "isotope": "17O", "quadrupole_coupling_size_MHz": 8.2, "highest_NQR_line_MHz": 2.2}, "O9": {"Vzz_1e21_V_per_m2": 13.0, "asymmetry": 0.96, "isotope": "17O", "quadrupole_coupling_size_MHz": 8.04, "highest_NQR_line_MHz": 2.14}}}, "ground_state": {"method": "r²SCAN+U", "program": "dft", "energy_above_hull_meV_per_atom": 62, "magnetic_order": "antiferromagnetic"}, "notes_on_the_results": {"notes": ["By Löwdin's projections, Mn1's d orbitals hold 4.96 electrons, and dxy + dx²−y² − (dxz + dyz)/2 − dz² is −0.38, with z along the axis of Vzz; Mn2's d orbitals hold 4.96 electrons, and dxy + dx²−y² − (dxz + dyz)/2 − dz² is −0.39, with z along the axis of Vzz. These counts move charge from anions to cations, so they compare only between sites with like neighbours, and to about 0.03 electron. A positive imbalance makes Vzz more positive, but uneven p orbitals, which aren't counted, often outweigh it.", "Where the asymmetry is near 1, Vzz's sign and axis say little.", "The remaining notes are on the crystal's structure and ground state.", "The electrons with a U may settle in several states, and this is the lowest that a search found in this cell."]}, "run_times": {"this_property": ["r²SCAN+U single point with electric field gradients (56 atoms, 75 k-points, spin-polarised): 3.0 min on 16 vCPUs (AMD EPYC).", "r²SCAN+U single point (56 atoms, 75 k-points, spin-polarised): 4.8 min on 16 vCPUs (AMD EPYC).", "Together these used 2.1 vCPU-hours."]}}